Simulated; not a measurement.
{"formula": "Sr2Ta2O7", "space_group": "Cmcm", "property": "elastic stiffness", "method": {"name": "r²SCAN, from the stresses under strains of about 1% with the atoms relaxed, at 0 K", "program": "dft", "known_error": "In our tests of r²SCAN on semiconductors and insulators without moments, the bulk modulus was typically 6% from the measured one (167 crystals), and the shear modulus 4%, mostly too high (57)."}, "notes": ["The constants are the independent ones, in Voigt's notation, with x along a and y in the plane of a and b.", "The first three moduli are a polycrystal's, as Hill's means of Reuss's and Voigt's bounds, and they give the sound speeds and the Debye temperature. The hydrostatic bulk modulus is a single crystal's, in the limit of zero pressure. The minimum conductivity is Cahill's estimate of what vibrations alone would carry in the same solid fully disordered, at high temperature, and isn't the crystal's.", "An elastically stable crystal can still have unstable vibrations.", "The values leave out spin–orbit coupling.", "The remaining notes are on the crystal's structure and ground state.", "In a wide-gap oxide of Ti, V, Nb, Ta, Mo or W, the gap in r²SCAN is typically 0 to 15% below the measured edge of absorption, by our tests."], "values": {"bulk_modulus_GPa": 141, "shear_modulus_GPa": 76.7, "young_modulus_GPa": 195, "poisson_ratio": 0.27, "elastically_stable": true, "elastic_constants_GPa": {"C11": 362, "C12": 76.2, "C13": 112, "C22": 190, "C23": 68.0, "C33": 261, "C44": 43.8, "C55": 106, "C66": 71.1}, "density_g_per_cm3": 6.99, "hydrostatic_bulk_modulus_GPa": 134, "bulk_modulus_bounds_GPa": [134, 147], "shear_modulus_bounds_GPa": [72.0, 81.4], "universal_anisotropy_index": 0.75, "bulk_over_shear_modulus": 1.83, "young_moduli_along_x_y_z_GPa": [302, 165, 215], "linear_compressibilities_along_x_y_z_per_TPa": [1.23, 3.97, 2.27], "longitudinal_sound_speed_km_per_s": 5.89, "transverse_sound_speed_km_per_s": 3.31, "mean_sound_speed_km_per_s": 3.68, "debye_temperature_K": 455, "minimum_lattice_thermal_conductivity_W_per_m_K": 1.2}, "structure": {"cell": {"a": 3.958, "b": 27.316, "c": 5.702}, "sites": [["Sr", "4c", 0, 0.2865, 0.25], ["Sr", "4c", 0, 0.5533, 0.25], ["Ta", "4c", 0, 0.1597, 0.25], ["Ta", "4c", 0, 0.945, 0.25], ["O", "4a", 0, 0, 0], ["O", "4c", 0, 0.453, 0.25], ["O", "4c", 0, 0.6493, 0.25], ["O", "8f", 0, 0.0992, 0.008], ["O", "8f", 0, 0.2063, 0.0119]], "relaxed_in": "r²SCAN", "starting_structure": "a calculated one from the Materials Project"}, "ground_state": {"method": "r²SCAN", "program": "dft", "energy_above_hull_meV_per_atom": 0, "magnetic_order": "none"}, "run_times": {"this_property": ["r²SCAN relaxation in a fixed cell for the elastic constants, 7 runs (22 atoms, 80 k-points): from 34 s (4 steps) to 2.0 min (10 steps) on 16 vCPUs, summing to 9.4 min."]}}